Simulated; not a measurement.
{"formula": "BaSrZnS3", "space_group": "Pnma", "property": "Bader charges", "method": {"name": "r²SCAN+rVV10, with Bader's analysis of the density", "program": "our DFT code", "known_error": "In our tests on over 100 crystals, our DFT code's and VASP's mean charges of an element differed by 0.01 e in the median, and by about 0.3 e at most, in perchlorates, where our DFT code's match a calculation with all the electrons."}, "notes": ["Sites are numbered by element in the order of the structure's list, and are given only where an element's atoms differ by 0.05 e or more.", "A Bader charge is not an oxidation state: in a salt it's usually smaller, and in an alloy it also counts how the atoms share the space.", "Our own script averages the atoms' charges, and gives any maximum of the density on a bond between two like atoms of a non-metal or metalloid to those atoms.", "The remaining notes are on the crystal's structure and ground state.", "The gap in r²SCAN+rVV10 is typically 20 to 30% too narrow, by our tests."], "values": {"mean_charges_e": {"Ba": 1.47, "Sr": 1.54, "Zn": 0.86, "S": -1.29}, "charges_of_unlike_sites_e": {"S1": -1.32, "S2": -1.3, "S3": -1.25}, "mean_basin_volumes_Å3": {"Ba": 25.6, "Sr": 19.2, "Zn": 13.1, "S": 30.8}}, "structure": {"cell": {"a": 8.935, "b": 4.182, "c": 16.093}, "sites": [["Ba", "4c", 0.0745, 0.25, 0.2052], ["Sr", "4c", 0.2709, 0.25, 0.9554], ["Zn", "4c", 0.1354, 0.25, 0.6333], ["S", "4c", 0.1879, 0.25, 0.7758], ["S", "4c", 0.3583, 0.25, 0.5597], ["S", "4c", 0.4943, 0.25, 0.1007]], "relaxed_in": "r²SCAN+rVV10", "starting_structure": "a calculated one from the Open Quantum Materials Database"}, "ground_state": {"method": "r²SCAN+rVV10", "program": "our DFT code", "energy_above_hull_meV_per_atom": 28, "magnetic_order": "none"}, "run_times": {"this_property": ["Our DFT code, r²SCAN+rVV10 single point with Bader charges (24 atoms, 72 k-points): 23 s on 16 vCPUs (AMD EPYC)."]}}